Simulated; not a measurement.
{"material": "amorphous Al₃₁Ti₃₀Hf₂₈Sr₁₁ oxide", "family": "amorphous high-κ oxides", "design": {"base": "Hf", "second": "Ti", "second_percent": 30, "third": "Sr", "third_percent": 11, "fourth": "Al", "fourth_percent": 31, "nitrogen": 0}, "nominal_atomic_percent": {"Al": 11.33, "Hf": 10.24, "O": 63.44, "Sr": 4.02, "Ti": 10.97}, "method": "One cell of this glass, which learned potentials quenched from the melt and DFT then relaxed. One cell's values scatter about the glass's. Springs kept the hot anions from pairing. So fast a quench leaves more disorder than a real glass has, and the composition may really crystallise or unmix. VASP then calculated the cells in r²SCAN+rVV10 at one k-point, without spin. A cell counts as relaxed if no force is over 0.15 eV/Å. A learned potential proposes how the ions follow a strain or a field, and directions in which it slides are pinned. That can leave one cell's modulus a fifth too high. The moduli are Voigt's averages, an upper bound. Neighbours are counted within 1.32 times the cation's usual distance to its three nearest anions, and their means are over the cations. The mean bond length averages each kind of bond's median. The formation energy is from the elements' crystals and molecules, whose runs had their own cutoff and k-meshes, with no correction. The electrons' responses are plain r²SCAN's. The spectrum is of independent electrons on a finer mesh, with the empty bands raised by HSE06's shift. Tauc's line is fitted where α is 30,000 to 200,000 per cm, and no gap is given where it ends well below the cells' lowest transitions. The index is at 633 nm, from ε∞ in a finite field, with that spectrum's dispersion.", "check_against_measurements": {"summary": "Against measurements on dense films and bulk glasses of oxides and oxynitrides, this method's mean error, and its root-mean-square error in a change, were: density 1% low and 5% (45 cases); Young's modulus 18% low and 21% (29 cases); index 1% high and 3% (34 cases); dielectric constant κ 3% low and 37% (76 cases); Tauc gap 13% low and 23% (31 cases, and 1 with no value). Over amorphous materials of all sorts, they were 1% high and 2% for 50 bond lengths, and 1% high and 13% for 53 coordination numbers. No formation energy or thermal conductivity was compared.", "properties": {"density": {"bar": "met", "least_change_taken_as_resolved": "12%"}, "Young's modulus": {"bar": "missed, with an error in a change of 21% (23% among films), against a bar of 11% and 64% for predicting no change", "least_change_taken_as_resolved": "26%"}, "refractive index": {"bar": "missed, with an error in a change of 4.1% among films, against a bar of 3.5% and 19% for predicting no change", "least_change_taken_as_resolved": "7%"}, "dielectric constant κ": {"bar": "missed, with an error in a change of 37% (45% among films), against a bar of 15% and 90% for predicting no change", "least_change_taken_as_resolved": "57%"}, "Tauc gap": {"bar": "missed, with an error in a change of 23%, against a bar of 9% and 39% for predicting no change", "least_change_taken_as_resolved": "26%"}, "mean bond length": {"bar": "missed, with an error in a change of 2.7% among films, against a bar of 2% and 22% for predicting no change", "least_change_taken_as_resolved": "4%"}, "mean coordination number": {"bar": "missed, with an error in a change of 13% (15% among films), against a bar of 10% and 69% for predicting no change", "least_change_taken_as_resolved": "17%"}}}, "atoms_in_the_cell": {"Al": 10, "Hf": 10, "O": 61, "Sr": 4, "Ti": 11}, "density_g_per_cm3": 5.638, "youngs_modulus_gpa": 137.359, "mean_coordination": 5.714, "mean_bond_length_angstrom": 2.059, "formation_energy_ev_per_atom": -3.409, "static_dielectric_constant": 17.152, "refractive_index": 2.053, "tauc_gap_ev": 4.237, "bulk_modulus_gpa": 106.809, "shear_modulus_gpa": 53.42, "electronic_dielectric_constant": 4.059, "hse06_gap_between_levels_at_gamma_ev": 4.194, "failures": [], "structure_from_the_learned_potential": {"cubic_cell_side_angstrom": 10.497, "positions_angstrom": {"Al": [[8.606, 0.192, 0.77], [2.319, 9.865, 4.751], [10.27, 9.86, 2.697], [5.305, 7.201, 3.342], [5.88, 2.188, 1.234], [4.971, 9.909, 2.225], [10.21, 8.026, 7.216], [2.589, 8.059, 8.609], [8.168, 3.37, 3.187], [7.503, 8.387, 2.042]], "Hf": [[0.084, 1.625, 4.92], [3.165, 1.734, 3.232], [5.325, 2.311, 8.462], [5.1, 4.562, 4.832], [10.221, 5.065, 7.063], [7.67, 3.248, 6.461], [4.62, 5.471, 7.819], [8.443, 3.114, 9.914], [9.177, 0.669, 7.744], [5.302, 8.163, 10.4]], "O": [[8.708, 7.045, 2.665], [1.227, 2.687, 3.277], [2.264, 1.235, 4.981], [3.582, 4.819, 6.148], [5.822, 3.877, 6.845], [8.562, 1.482, 5.966], [4.212, 8.827, 8.743], [7.061, 7.076, 0.782], [5.32, 1.166, 2.582], [8.382, 5.055, 5.86], [9.49, 1.205, 9.705], [6.498, 3.787, 9.59], [8.318, 5.352, 10.139], [7.386, 1.821, 8.279], [4.001, 9.727, 0.718], [4.935, 1.661, 10.378], [3.527, 10.115, 3.402], [9.102, 6.817, 7.998], [6.889, 3.294, 4.444], [2.505, 1.631, 1.32], [8.177, 7.715, 5.354], [3.96, 3.783, 8.677], [8.51, 9.768, 2.491], [0.691, 5.245, 1.931], [6.936, 8.124, 8.934], [1.866, 2.185, 9.537], [6.109, 9.263, 6.473], [0.475, 10.171, 4.253], [1.828, 5.468, 4.275], [8.972, 9.294, 7.201], [9.043, 3.639, 7.98], [5.458, 3.937, 1.447], [9.29, 4.785, 3.502], [0.701, 8.667, 1.841], [5.291, 1.246, 6.608], [0.919, 8.554, 8.338], [6.078, 6.503, 6.856], [9.114, 9.087, 10.361], [0.369, 1.12, 6.915], [1.221, 4.683, 8.125], [4.171, 6.481, 4.418], [10.292, 3.393, 0.321], [7.559, 1.689, 0.826], [4.038, 3.397, 3.776], [7.967, 4.156, 1.577], [1.518, 10.25, 10.196], [2.167, 8.077, 4.639], [0.513, 6.791, 6.213], [10.09, 6.846, 0.219], [4.638, 7.326, 1.731], [6.479, 5.913, 3.761], [0.246, 3.659, 5.546], [3.091, 6.834, 7.457], [3.751, 0.881, 8.454], [9.106, 1.985, 3.571], [10.237, 0.653, 1.512], [5.072, 6.112, 9.792], [6.472, 9.516, 0.972], [3.135, 9.65, 6.326], [6.112, 8.764, 3.312], [2.195, 7.484, 10.275]], "Sr": [[2.334, 7.095, 2.389], [2.304, 2.66, 7.143], [2.055, 4.613, 10.248], [6.933, 0.347, 4.557]], "Ti": [[3.206, 0.67, 10.288], [6.35, 5.094, 0.398], [0.653, 4.328, 3.66], [0.663, 8.628, 0.014], [9.41, 5.594, 1.478], [8.46, 7.26, 9.755], [7.16, 7.931, 7.012], [8.188, 6.247, 4.38], [4.542, 10.117, 7.208], [2.489, 6.604, 5.588], [0.643, 1.743, 0.254]]}}, "structure_relaxed_by_dft": {"cubic_cell_side_angstrom": 10.48, "positions_angstrom": {"Al": [[8.61, 0.207, 0.777], [2.303, 9.847, 4.75], [10.258, 9.847, 2.701], [5.307, 7.174, 3.343], [5.867, 2.175, 1.237], [4.957, 9.878, 2.224], [10.177, 8.008, 7.188], [2.576, 8.06, 8.576], [8.153, 3.365, 3.182], [7.494, 8.377, 2.032]], "Hf": [[0.079, 1.624, 4.927], [3.167, 1.719, 3.232], [5.32, 2.309, 8.452], [5.102, 4.557, 4.833], [10.198, 5.053, 7.046], [7.648, 3.228, 6.447], [4.61, 5.467, 7.809], [8.429, 3.123, 9.898], [9.151, 0.663, 7.743], [5.276, 8.153, 10.382]], "O": [[8.698, 7.031, 2.654], [1.23, 2.67, 3.261], [2.252, 1.233, 4.98], [3.564, 4.81, 6.143], [5.808, 3.878, 6.849], [8.56, 1.469, 5.959], [4.197, 8.828, 8.723], [7.055, 7.07, 0.773], [5.306, 1.155, 2.583], [8.372, 5.027, 5.83], [9.479, 1.215, 9.699], [6.479, 3.778, 9.59], [8.303, 5.341, 10.106], [7.378, 1.82, 8.269], [3.974, 9.699, 0.723], [4.94, 1.637, 10.357], [3.515, 10.092, 3.403], [9.078, 6.793, 7.976], [6.874, 3.277, 4.442], [2.525, 1.618, 1.321], [8.175, 7.707, 5.349], [3.954, 3.78, 8.673], [8.5, 9.758, 2.479], [0.701, 5.24, 1.915], [6.922, 8.111, 8.91], [1.893, 2.197, 9.545], [6.079, 9.242, 6.441], [0.465, 10.142, 4.267], [1.834, 5.459, 4.245], [8.937, 9.272, 7.192], [9.017, 3.639, 7.966], [5.426, 3.923, 1.441], [9.282, 4.77, 3.478], [0.7, 8.664, 1.831], [5.306, 1.246, 6.59], [0.901, 8.534, 8.316], [6.068, 6.486, 6.828], [9.093, 9.089, 10.342], [0.365, 1.122, 6.93], [1.214, 4.679, 8.124], [4.176, 6.46, 4.421], [10.274, 3.4, 0.32], [7.549, 1.689, 0.827], [4.039, 3.381, 3.784], [7.934, 4.155, 1.568], [1.51, 10.242, 10.16], [2.174, 8.063, 4.63], [0.502, 6.775, 6.188], [10.065, 6.846, 0.213], [4.642, 7.298, 1.73], [6.485, 5.891, 3.76], [0.261, 3.65, 5.537], [3.085, 6.831, 7.437], [3.744, 0.898, 8.422], [9.096, 1.982, 3.566], [10.244, 0.663, 1.523], [5.063, 6.108, 9.77], [6.442, 9.497, 0.975], [3.1, 9.639, 6.338], [6.107, 8.738, 3.31], [2.195, 7.481, 10.246]], "Sr": [[2.333, 7.094, 2.385], [2.297, 2.665, 7.138], [2.093, 4.615, 10.24], [6.91, 0.345, 4.561]], "Ti": [[3.201, 0.672, 10.262], [6.332, 5.088, 0.416], [0.66, 4.31, 3.644], [0.656, 8.617, 0.006], [9.406, 5.579, 1.464], [8.433, 7.244, 9.73], [7.14, 7.922, 6.993], [8.195, 6.241, 4.372], [4.527, 10.104, 7.19], [2.482, 6.582, 5.578], [0.64, 1.744, 0.244]]}}, "run_times": ["melt and quench on the learned potential PET-MAD-S 1.6 (with VASP's single points, to correct its pressure), 6 runs (96 to 104 atoms): 6,718 to 7,835 s each on 4 vCPUs (AMD EPYC).", "r²SCAN+rVV10 relaxation in VASP, 6 runs (96 to 104 atoms): 415 to 1,137 s each on 16 vCPUs (AMD EPYC, Intel Xeon).", "r²SCAN response to a field in VASP, 4 runs (96 to 104 atoms): 1,217 to 5,052 s each on 16 vCPUs (AMD EPYC).", "r²SCAN+rVV10 force constants in VASP, 4 runs (96 to 104 atoms): 661 to 1,046 s each on 16 vCPUs (AMD EPYC).", "r²SCAN+rVV10 elastic constants in VASP, 5 runs (96 to 104 atoms): 871 to 3,249 s each on 16 vCPUs (AMD EPYC).", "HSE06 levels in VASP, 4 runs (96 to 104 atoms): 196 to 644 s each on 16 vCPUs (AMD EPYC).", "r²SCAN optical spectrum in VASP, 4 runs (96 to 104 atoms): 452 to 1,016 s each on 16 vCPUs (AMD EPYC, Intel Xeon).", "r²SCAN+rVV10 elastic constants in VASP, with no result: 2,063 s on 16 vCPUs (AMD EPYC)."]}